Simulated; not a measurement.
{"film": "amorphous InGaZnO₄ of low density (5.24 g/cm³)", "defect": "one added H", "method": "Plane-wave PAW DFT in VASP 6.6.1, with the potentials In_d, Ga_d_GW, Zn, O and H, at 450 eV, in a periodic amorphous cell of about 72 metal atoms, made self-consistent at the one k-point (¼, ¼, ¼). Each run begins with a rough one in PBEsol, which in a charged cell gives a BRMIX warning, as it starts from neutral atoms. Every run is a single point at a structure that r²SCAN relaxed in our DFT code, in a cell that a learned potential had quenched. A defect's structure is a minimum from a search about one site. It needn't be the lowest there, nor its charge the stable one. The cell has one defect for about 100 O, and a uniform background cancels any charge. Its O are matched to the perfect film's by the least movement, which also names any vacant site, and a distance from the defect is from the nearest of that site and its H. r²SCAN and LAK are meta-GGAs, and HSE06 is a screened hybrid. A quadrupole coupling, as NMR sees it, is C_Q = eQV_zz/h, where V_zz is the largest principal value in size of the electric field gradient at the nucleus, with the atoms at rest and no spin. η is that tensor's asymmetry, from 0 to 1, and near 1 the sign of C_Q means little. Q is 2.85783 for ²H, −25.58 for ¹⁷O, 772 for ¹¹⁵In, 107 for ⁷¹Ga and 122 for ⁶⁷Zn, in mb (Pyykkö, Mol. Phys. 116, 1328, 2018), the last good to 8%. The cores are frozen, so their polarisation is left out. The atoms described are any H, any hydroxyl's O, the nearest metal to any H on metal and, where electrons are trapped, the nearby metal or pair of metals whose spheres gain most s electrons in r²SCAN. Beside an H, those must also match the metals that hold the electrons in our DFT code. If that leaves no O or no metal, the most changed one is added, which is that within 4 Å whose 1s level the defect moves most, up or down. In, Ga and Zn count as bonded to O within 2.65, 2.35 and 2.5 Å, and to H within 2.45, 2.2 and 2.25, and H to O within 1.3.", "film's_making": "The film is modelled by 8 cubic, periodic and stoichiometric cells of 168 atoms, with no surface and no hydrogen of their own. A learned potential cooled each from a melt, at 10 K/ps from 1,900 to 700 K, in a swollen box that it then released, which left it less dense, with wider voids. r²SCAN relaxed the cells to zero pressure, though a cube keeps a shear stress of about 1 GPa, and aged them: it put a vacancy (neutral, and +2) or a proton at each O, or a hydride beside each metal atom, relaxed, undid that and relaxed again, and kept any form that was over 0.04 eV lower with no O–O or metal–metal bond. A wider search can still find lower ones. A sputtered or ALD film isn't made so, and its structure may differ.", "known_errors": "Against PySCF's r²SCAN with all electrons in 11 small molecules, the gradients at In, Ga and Zn were on average 10 to 12% too small with the usual potentials, and 2 to 4% with semicore ones, which free the next s and p shells. With either they were about 4% too small at O, and 3% too large at H. In four cells of amorphous InGaZnO₄, semicore potentials raised In's by 10%, Ga's by 9% and Zn's by 4%. No value here is corrected for that. In five defects' cells with the usual potentials, a cutoff of 600 eV or four k-points moved an element's in r²SCAN by under 1% on average. No larger cell was tried, and no second code has repeated a film.", "lab_check": "Against seven measured couplings of Zn, Ga and O in crystalline oxides and hydroxides, r²SCAN's median miss was 20%, which misses our bar of 15%, LAK's 20% and HSE06's 18%. r²SCAN's were 20 to 26% too small at three Ga, 43% at the one Zn, and up to 17% too large at three O. With semicore potentials, which we tried afterwards, its median miss was 18%. We found none at In or H, or in a film.", "series": "Quadrupole couplings: added H atoms in amorphous InGaZnO₄ of low density (5.24 g/cm³)", "cell": {"name": "cell 6, site 143", "atoms_with_no_defect": "In24 Ga24 Zn24 O96", "side_Å": 13.49, "film's_density_g/cm³": 5.24}, "charge": "−1", "hydrogen_is": "H on metal", "atoms_within_4_Å_of_the_defect_or_described_below,_by_their_numbers_in_this_cell,_xyz_in_Å": "H 168: 0.00 0.00 0.00; Zn 70: 0.68 0.27 -1.47; Zn 65: 1.47 -0.36 0.97; O 158: 2.37 -1.10 -0.61; O 121: 2.24 1.46 0.87; O 97: -0.74 0.24 -2.76; O 114: 1.23 -1.38 2.53; O 86: -1.83 -2.15 -1.47; Zn 64: 0.99 2.50 1.86; O 90: 1.99 1.56 -2.13; Ga 25: -2.31 -0.61 -2.36; O 93: 0.31 1.39 3.26; O 143: -1.01 3.18 1.46; Ga 29: 3.09 1.88 -0.67; Zn 58: -0.34 -2.88 -2.43; O 167: -3.56 0.30 -1.39; Zn 52: -2.64 2.78 0.49; Zn 48: -1.55 1.90 3.01; Ga 36: 0.63 -0.29 3.85", "about_this_form": ["This form came from a search for H on metal, which usually isn't the lowest at this charge: in r²SCAN a hydroxyl beside a metal–metal bond is often lower."], "nuclei": [{"nucleus": "²H of atom 168", "is": "an H on metal", "neighbours_(and_how_many_O_each_metal_has)": "Zn at 1.64 Å (3 O), Zn at 1.80 Å (3 O); nearest O at 2.69 and 2.81 Å", "C_Q_MHz": {"r²SCAN": 0.04, "LAK": 0.041, "HSE06": 0.041}, "η": {"r²SCAN": 0.92, "LAK": 0.91, "HSE06": 0.93}}, {"nucleus": "¹⁷O of atom 158", "is": "the most changed O within 4 Å", "neighbours_(and_how_many_O_each_metal_has)": "Ga at 1.87 Å (4 O), Zn at 1.97 Å (3 O), In at 2.17 Å (5 O), Zn at 2.34 Å (3 O)", "from_the_defect_Å": 2.69, "in_the_perfect_film": "Zn at 1.96 Å (4 O), Ga at 1.97 Å (5 O), Zn at 2.09 Å (4 O), In at 2.19 Å (5 O)", "moved_from_there_Å": 0.12, "in_the_perfect_film_in_r²SCAN": {"C_Q_MHz": -1.58, "η": 0.56}, "C_Q_MHz": {"r²SCAN": 2.44, "LAK": 2.28, "HSE06": 2.6}, "η": {"r²SCAN": 0.93, "LAK": 0.99, "HSE06": 0.87}}, {"nucleus": "⁶⁷Zn of atom 70", "is": "the nearest metal to an H on metal", "neighbours": "O at 1.92, 1.95 and 2.34 Å; H at 1.64 Å; nearest metal Zn at 2.64 Å", "from_the_defect_Å": 1.64, "in_the_perfect_film": "O at 1.97, 1.98, 2.09 and 2.12 Å; nearest metal Zn at 3.03 Å", "moved_from_there_Å": 1.09, "in_the_perfect_film_in_r²SCAN": {"C_Q_MHz": 33.4, "η": 0.05}, "C_Q_MHz": {"r²SCAN": 38.0, "LAK": 38.7, "HSE06": 38.9}, "η": {"r²SCAN": 0.29, "LAK": 0.28, "HSE06": 0.31}}], "other_atoms_within_4_Å": {"columns": "the atom (and its neighbours), its distance from the defect in Å, C_Q in MHz in the perfect film in r²SCAN, the same here in r²SCAN, LAK and HSE06, and η here in r²SCAN", "rows": ["Zn 65 (3 O and 1 H, was 4 O) 1.80 36.5 -23.4 -23.6 -24.3 0.53", "O 121 (GaZn2) 2.81 4.82 4.34 3.93 4.44 0.93", "O 97 (GaZn2) 2.87 5.20 4.50 4.06 4.69 0.24", "O 114 (GaZn2) 3.13 4.56 4.71 4.28 4.90 0.21", "O 86 (Ga2Zn) 3.18 4.37 4.86 4.54 5.02 0.22", "Zn 64 (4 O) 3.27 30.8 32.0 32.4 32.5 0.30", "O 90 (InGaZn) 3.31 4.91 4.75 4.32 4.96 0.53", "Ga 25 (4 O) 3.36 11.9 9.0 9.0 9.5 0.78", "O 93 (GaZn2) 3.56 4.08 4.08 3.75 4.22 0.95", "O 143 (InZn3) 3.64 2.71 2.73 2.35 2.92 0.36", "Ga 29 (4 O) 3.68 -12.1 -10.3 -10.4 -11.0 0.66", "Zn 58 (4 O) 3.78 -18.2 -28.1 -28.2 -29.5 0.77", "O 167 (Ga2Zn) 3.83 4.25 4.45 4.08 4.64 0.37", "Zn 52 (3 O) 3.87 47.1 47.1 47.8 47.9 0.49", "Zn 48 (4 O) 3.88 35.0 35.2 35.7 35.7 0.16", "Ga 36 (4 O) 3.91 24.7 20.1 20.2 21.2 0.54"]}, "run_times": ["r²SCAN ground state, with core levels and field gradients, in VASP, 2 runs (168 to 169 atoms): 827 to 881 s each on 16 vCPUs (AMD EPYC).", "LAK ground state, with core levels and field gradients, in VASP (169 atoms): 1,359 s on 16 vCPUs (AMD EPYC).", "HSE06 ground state, with core levels and field gradients, in VASP (169 atoms): 3,127 s on 16 vCPUs (Intel Xeon)."]}